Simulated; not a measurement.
{"formula": "NbRhIrPt", "space_group": "Pmmm", "property": "optical response and colour of a metal", "method": {"name": "r²SCAN", "program": "dft", "known_error": "In our tests on 21 metals, its reflectance near 633 nm missed the measured one by 4 percentage points in the median, but by 19 to 28 in copper, TiN and AuAl₂, and in an earlier test by 38 in VN."}, "notes": ["The spectrum is that of independent particles, without local fields or spin–orbit coupling. The free electrons' damping isn't calculated, but taken as 0.1 eV. The transitions between bands are smeared by 0.1 eV, and their lifetimes, which would smooth peaks and dips, are left out.", "A reflectance is a flat surface's at normal incidence, and the colour is that of its mirror reflection in daylight. They and ε are means over polarisations. The film is free-standing and has that mean ε, and the sunlight is AM1.5G. The sphere is far smaller than the wavelength, and a value for a range is a mean over photon energy.", "The lowest plasmon is taken as the first energy at which ε₁ rises through zero with an ε₂ under 2, or under 5 if that zero is sharp. The strongest peak of energy loss can lie far higher. Over 8 eV ε₁ often grazes zero, so the plasmon can be many eV wide, and another zero could have counted. Its energy hasn't been tested against measurement."], "structure": {"cell": {"a": 3.842, "b": 3.932, "c": 3.957}, "sites": [["Nb", "1a", 0, 0, 0], ["Rh", "1d", 0.5, 0, 0.5], ["Ir", "1f", 0.5, 0.5, 0], ["Pt", "1g", 0, 0.5, 0.5]], "relaxed_in": "r²SCAN", "starting_structure": "a calculated one from the Alexandria database"}, "values": {"unscreened_plasma_energy_of_free_electrons_eV": 4.94, "least_unscreened_plasma_energy_over_polarisations_eV": 4.76, "polarisation_of_plasmon_and_onset": "none, as they are those of the mean ε", "lowest_plasmon_eV": 12.96, "interband_onset_eV": null, "reflectance_percent": {"450 nm": 64, "550 nm": 63, "633 nm": 63, "650 nm": 63}, "permittivity_at_633_nm": {"ε1": 13, "ε2": 46}, "interband_ε2": {"0.5 eV": 18, "0.75 eV": 33, "1 eV": 41, "1.25 eV": 36, "1.5 eV": 33, "2 eV": 44, "3 eV": 38, "5 eV": 8.8}, "colour_CIELAB": {"L*": 84, "a*": 0, "b*": -1, "C*": 1}, "sunlight_absorbed_by_an_opaque_piece_percent": 38, "daylight_through_a_10_nm_film_percent": 8, "width_of_hyperbolic_range_eV": 0.0, "absorption_of_a_small_sphere_in_water_um2_per_um3": {"400 to 700 nm": 6.0, "700 to 1350 nm": 2.7}, "mean_interband_ε2_from_800_to_2500_nm": 34}, "ground_state": {"method": "r²SCAN", "program": "dft", "energy_above_hull_meV_per_atom": 30, "magnetic_order": "none"}, "notes_on_the_results": {"notes": ["The free electrons' plasma energy is 4.94 eV (4.8 along a, 5.0 along b and 5.1 along c). The mean ε₁ first rises through zero at 0.63 eV, but with an ε₂ of 34 that is too damped to count as a plasmon. The lowest zero that is sharp, or has little loss, is the plasmon at 12.96 eV.", "Up to 8 eV, the mean ε₂ of the transitions between bands has local peaks of 41 at 1.0 eV and 48 at 1.9 eV. It is already over 1 at 0.3 eV, the lowest energy that is looked at, so no onset is given. A clear window, in which it stays under 1 just above the plasmon, is looked for only where the plasmon lies under 5 eV.", "At 633 nm, depending on the polarisation, it reflects 63% along a, 66% along b and 61% along c, a contrast of 4 points by the unrounded values.", "The absorption of a small sphere of it in water has no strong, clear peak between 0.5 and 5 eV, but rises to 43 μm² per μm³ by 5 eV. The sphere's plasmon needs ε₁ near −3.5 and a small ε₂.", "From 2.46 eV to 2.96 eV, ε₁ is negative for one polarisation and positive for another. But to count as hyperbolic it has to be larger in size than ε₂ in both, and no such range is 0.05 eV wide. Within that stretch it comes nearest at 2.68 eV, where ε is −8.6 + 42i along a, −1.8 + 39i along b and 7.3 + 36i along c."]}, "run_times": {"this_property": ["r²SCAN single point with independent-particle optics (4 atoms, 972 k-points, 73 bands, k·p interpolation between the k-points): 57 s on 4 vCPUs (AMD EPYC)."]}}